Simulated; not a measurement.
{"formula": "Y4Hf3O12", "space_group": "P-1", "property": "point defect", "of": {"defect": "Y on Hf's site", "site": ["Hf", "2i", 0.1073, 0.1426, 0.9055]}, "method": {"name": "HSE06 supercell at one k-point, with the atoms held where r²SCAN left them after a search in PBEsol, and corrected for its size", "program": "VASP 6.6.1, with our DFT code for the band gap and the permittivities, and pydefect 0.10.1 for the correction", "known_error": "This sort of defect wasn't checked systematically, but donors' levels deeper than 0.1 eV were 0.3 eV from measured ones on average, and anion vacancies' 0.5 eV; it binds localised holes less deeply than our study in r²SCAN, by up to 2 eV in the widest gaps."}, "notes": ["VASP then ran HSE06 on three of the defect's structures and on the perfect cell, with the atoms held. Those are the states that were stable in r²SCAN or might become so, and the hybrid hasn't tested any other charge. The valence-band top is the perfect cell's highest level, moved by r²SCAN's step from its k-point to the true top, and the gap of 6.1 eV is HSE06's by our DFT code. These values leave out spin–orbit coupling, which hardly changes the ground state's gap.", "This Y has no valence electron left to give once the defect's charge is −1, so at +1 the further holes are on the host's atoms. Only the nearest neighbours are listed, so longer bonds may be left out.", "The remaining notes are on the crystal's structure and ground state.", "The gap in r²SCAN is typically 20 to 30% too narrow, by our tests."], "caution": "Some of these results are doubtful; see the notes after them.", "values": {"host_band_gap_eV": 6.12, "stable_charges": [1, -1], "transition_levels": [{"charges": "+1/-1", "above_valence_band_eV": 0.93, "below_conduction_band_eV": 5.19}]}, "structure": {"cell": {"a": 6.336, "b": 6.432, "c": 12.714, "alpha": 99.26, "beta": 99.21, "gamma": 99.31}, "sites": [["Y", "2i", 0.1139, 0.1332, 0.4016], ["Y", "2i", 0.1909, 0.3888, 0.6822], ["Y", "2i", 0.2045, 0.3902, 0.1815], ["Y", "2i", 0.358, 0.6951, 0.9483], ["Hf", "2i", 0.1073, 0.1426, 0.9055], ["Hf", "2i", 0.3525, 0.6708, 0.4476], ["Hf", "2i", 0.4911, 0.9929, 0.7467], ["O", "2i", 0.0647, 0.8337, 0.9622], ["O", "2i", 0.0698, 0.4129, 0.8426], ["O", "2i", 0.0916, 0.8182, 0.4615], ["O", "2i", 0.0952, 0.4338, 0.343], ["O", "2i", 0.1796, 0.0545, 0.7165], ["O", "2i", 0.1851, 0.0328, 0.2039], ["O", "2i", 0.3132, 0.402, 0.028], ["O", "2i", 0.3287, 0.423, 0.534], ["O", "2i", 0.4223, 0.076, 0.9046], ["O", "2i", 0.4263, 0.7005, 0.2944], ["O", "2i", 0.4273, 0.6835, 0.7783], ["O", "2i", 0.476, 0.1161, 0.4106]], "relaxed_in": "r²SCAN", "starting_structure": "a guess, made by putting other elements into another crystal's structure, and relaxing or resizing it with learned potentials"}, "ground_state": {"method": "r²SCAN", "program": "our DFT code", "energy_above_hull_meV_per_atom": 10, "magnetic_order": "none"}, "notes_on_the_results": {"notes": ["Charges from +1 to −1 were calculated, in a supercell of 114 atoms whose images lie 9.7 Å apart. There, at one mean-value k-point, away from Γ, VASP relaxed eleven defect structures with PBEsol, and then, with r²SCAN, the best at each charge that the defect held. A relaxation stops, often at its first step in the second functional, once it is predicted to gain under 4 meV more in the first or 8 meV in the second, and that gain is counted. One that runs out of steps may have up to 50 meV left. The size correction (after Kumagai and Oba) uses a static permittivity of 17 to 21 by axis. Of three sites it is on the one that is lowest at a charge of −1, by 0.11 and 0.58 eV in PBEsol. Its other charges were started only there, and on another site its levels may differ.", "As the Fermi level rises through the gap, the defect's charge goes from +1 to −1. (+1/−1) lies 0.93 eV above the valence-band top and 5.19 eV below the conduction-band bottom. It takes more than one electron at once (negative U), and there the charge 0 lies 0.15 eV higher.", "Counting from the valence-band top, the study from r²SCAN's energies, in the same gap, has (+1/0) unsettled at 0.51 eV; (0/−1) at 1.14 eV. That study's energy at a charge of 0 isn't plain r²SCAN's, whose self-interaction tends to spread a carrier. The trapped hole's energy is taken from its orbital, as calculated in the same structure without that carrier.", "At a charge of −1, it has 7 O at 2.20 to 2.54 Å, where Hf had 7 O at 2.06 to 2.51 Å. At a charge of +1, it has 7 O at 2.18 to 2.43 Å, where Hf had 7 O at 2.06 to 2.51 Å, and lies 0.3 Å off the site, and two O have formed a bond of 1.53 Å.", "At a charge of +1, HSE06 leaves a force of 0.8 eV/Å, net of any in the perfect cell, on an atom, so that state might gain up to some tenths of an eV by relaxing. With self-interaction taken out, the study in r²SCAN traps a hole 1.14 eV from the valence-band top, at a charge of 0. Methods can differ by half an eV or more on such a carrier, even on one structure.", "HSE06 often makes so wide a gap too narrow, by a few tenths of an eV or, in the widest, by over 2 eV, so levels may lie further from one edge or both than is given, and one just inside the true gap may be missed.", "The remaining notes are on the crystal's structure and ground state.", "The crystal lies 10 meV per atom above another structure of this formula, one from our own calculations in space group P-1 too but with its atoms arranged differently."]}, "run_times": {"this_property": ["Our DFT code, r²SCAN single point (38 atoms, 24 k-points): 10 s on 16 vCPUs (AMD EPYC).", "Our DFT code, HSE06 single point with band energies (38 atoms, 12 k-points, bands at 6 k-points): 7.8 min on 16 vCPUs (AMD EPYC).", "Our DFT code, r²SCAN single point with band energies (38 atoms, 50 k-points, bands at 4 k-points): 20 s on 16 vCPUs (Intel Xeon).", "Our DFT code, r²SCAN DFPT Γ-point phonons, permittivity and Born charges with their ground state (38 atoms, 24 k-points, further k-points of its own for the field's response): 3.6 min on 16 vCPUs (AMD EPYC).", "pydefect, finite-size charge corrections, 21 runs: 2 to 5 s each on 4 vCPUs (AMD EPYC), summing to 68 s.", "Its runs, timed or not, include those on the perfect crystal, and the semilocal search for the defect's structures."]}}